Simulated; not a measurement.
{"formula": "PdSe2S4Cl2", "space_group": "P-1", "property": "effective masses", "method": {"name": "r²SCAN+rVV10 without spin–orbit coupling or phonons, as the bare bands' conductivity masses, averaged over each edge's carriers at 300 K", "program": "The DFT code and BoltzTraP2 26.3.1", "known_error": "We have no test on bands as narrow as its holes', whose masses depend strongly on the functional, and whose real carriers often hop as small polarons, while in our tests the electrons' masses of 12 semiconductors were 8% off HSE06's."}, "notes": ["A carrier's mass is the harmonic mean over directions.", "The distance to the next band is the least at one k-point, among the states within 0.1 eV of the edge.", "Coordinates of k are in the reciprocal axes of the conventional cell.", "The remaining notes are on the crystal's structure and ground state.", "In our tests on compounds of Rh, Ir, Pd, Pt or Au with oxygen or a halogen, the gap in r²SCAN+rVV10 was typically 30 to 50% narrower than HSE06's, which may itself be too wide."], "caution": "Some of these results are doubtful; see the notes after them.", "values": {"electron_mass_mₑ": 1.8, "electron_masses_by_direction_mₑ": {"at 15° from [1−10]": 0.73, "at 18° from the normal to the ab plane": 5.1, "at 29° from [110]": 11}, "electron_density_of_states_mass_mₑ": 5.8, "effective_density_of_conduction_states_at_300_K_per_cm3": 3.5e+20, "conduction_bottom_at": "near k = (0.33, 0.37, 0.11)", "distance_to_the_next_conduction_band_eV": 0.56, "hole_mass_mₑ": 3.5, "hole_masses_by_direction_mₑ": {"at 29° from [1−11]": 2.3, "at 21° from [110]": 3.3, "at 16° from c": 9.7}, "hole_density_of_states_mass_mₑ": 3.8, "effective_density_of_valence_states_at_300_K_per_cm3": 1.9e+20, "valence_top_at": "zone-boundary point k = (0.5, 0.5, 0.5)", "distance_to_the_next_valence_band_eV": 0.24}, "structure": {"cell": {"a": 4.241, "b": 7.354, "c": 7.754, "alpha": 65.55, "beta": 81.02, "gamma": 86.11}, "sites": [["Pd", "1a", 0, 0, 0], ["Se", "2i", 0.2001, 0.7398, 0.2716], ["S", "2i", 0.0275, 0.5223, 0.7461], ["S", "2i", 0.1296, 0.2435, 0.4759], ["Cl", "2i", 0.3689, 0.8722, 0.8258]], "relaxed_in": "r²SCAN+rVV10", "starting_structure": "a calculated one from the Open Quantum Materials Database"}, "ground_state": {"method": "r²SCAN+rVV10", "program": "dft", "energy_above_hull_meV_per_atom": 34, "magnetic_order": "none"}, "notes_on_the_results": {"notes": ["HSE06 puts the conduction bottom at zone-boundary point k = (0.5, 0.5, 0.5), so the electrons' masses may differ from these."]}, "run_times": {"this_property": ["r²SCAN+rVV10 single point with band energies, 5 runs (9 atoms, 48 k-points): from 10 s (bands at 269 k-points) to 23 s (bands at 320 k-points) on 16 vCPUs (Intel Xeon), summing to 73 s.", "r²SCAN+rVV10 single point with band energies (9 atoms, 48 k-points, bands at 1 k-point): 12 s on 4 vCPUs (Intel Xeon).", "BoltzTraP2, band interpolation and Boltzmann transport (9 atoms, 4 bands, 645 irreducible k-points): 9 s on 4 vCPUs (AMD EPYC).", "Together these used 21 vCPU-minutes."]}}